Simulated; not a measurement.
{"formula": "Cu(IO3)2", "space_group": "P2_1/m", "property": "one free layer's structure and bands, and the energy to peel it off the crystal", "method": {"name": "r²SCAN+rVV10, with HSE06 for the gap that is marked so", "program": "dft", "known_error": "Layers with moments or a Hubbard U are all but untested against measurement, and in our tests of r²SCAN+rVV10 on others its exfoliation energies lay within the wide scatter of measurements for three crystals and 35% under the one measurement for a fourth, the gaps of 11 monolayers were on average a fifth narrower than tunnelling spectra give on a substrate (which itself narrows them), and the ionisation energies of three dichalcogenides were within 0.15 eV of the usual values on a substrate, so that with the narrow gaps their affinities came out 0.4 to 0.6 eV too large, while wide-gap BN's ionisation energy was 1.5 eV too small. Those tests were all without HSE06."}, "notes": ["X lies along the layer's a, and Y along its b.", "The layer's other figures leave out spin–orbit coupling.", "The free layer keeps the order of spins that it has within the crystal, and no other was tried.", "The shortest contact between the crystal's layers is O–O.", "The layer was relaxed with about 14 Å of vacuum between its images, keeping its symmetry, and wasn't tested for distortions or unstable vibrations. Its cell is converged to about 0.3% by its stress, with any steps made between relaxations in fixed cells.", "The space group and the ground state are the bulk crystal's, as are the sizes of the errors in the later notes, though their warnings about the method hold for the layer too.", "The remaining notes are on the crystal's structure and ground state.", "Without a U, the gap in r²SCAN+rVV10 of a compound with moments on an open d shell can be several times too narrow.", "r²SCAN+rVV10 can choose the wrong magnetic order, or give one to a crystal that really has none."], "caution": "Some of these results are doubtful; see the notes after them.", "structure": {"free_layer": {"layer_group_in_its_standard_setting": "p2_1/m11", "cell": {"a": 4.793, "b": 6.391, "gamma": 90.0}, "columns": ["element", "x", "y", "height_Å", "moment_within_its_sphere_μB"], "atoms": [["Cu", 0.0, 0.0, 0.0, 0.7], ["Cu", 0.0, 0.5, 0.0, 0.7], ["I", 0.0622, 0.75, -2.802, 0.0], ["I", 0.5494, 0.25, -2.174, 0.0], ["I", 0.4506, 0.75, 2.174, 0.0], ["I", 0.9378, 0.25, 2.802, 0.0], ["O", 0.2804, 0.5344, -3.31, 0.01], ["O", 0.2804, 0.9656, -3.31, 0.01], ["O", 0.7702, 0.0321, -1.568, 0.06], ["O", 0.7702, 0.4679, -1.568, 0.06], ["O", 0.1504, 0.75, -0.964, 0.12], ["O", 0.296, 0.25, -0.867, 0.01], ["O", 0.704, 0.75, 0.867, 0.01], ["O", 0.8496, 0.25, 0.964, 0.12], ["O", 0.2298, 0.5321, 1.568, 0.06], ["O", 0.2298, 0.9679, 1.568, 0.06], ["O", 0.7196, 0.0345, 3.31, 0.01], ["O", 0.7196, 0.4656, 3.31, 0.01]], "relaxed_in": "r²SCAN+rVV10"}, "bulk_crystal": {"cell": {"a": 4.943, "b": 6.276, "c": 8.157, "beta": 91.91}, "sites": [["Cu", "2a", 0, 0, 0], ["I", "2e", 0.0271, 0.25, 0.6563], ["I", "2e", 0.4645, 0.25, 0.2639], ["O", "2e", 0.1378, 0.25, 0.8804], ["O", "2e", 0.6995, 0.25, 0.1023], ["O", "4f", 0.2393, 0.0309, 0.1913], ["O", "4f", 0.2478, 0.0349, 0.5956]], "relaxed_in": "r²SCAN+rVV10", "starting_structure": "a calculated one from the Materials Project"}}, "values": {"exfoliation_energy_meV_per_Å2": 38.1, "exfoliation_energy_meV_per_atom": 66, "layer_band_gap_eV": 1.09, "layer_gap_is_direct": false, "layer_least_direct_gap_within_one_spin_eV": 1.19, "layer_valence_top_at": "X", "layer_conduction_bottom_at": "Γ", "layer_band_gap_hse06_eV": 3.63, "layer_band_gap_with_spin_orbit_eV": 1.07, "layer_ionisation_energy_eV": 5.84, "layer_electron_affinity_eV": 4.75, "layer_magnetic_order": "ferromagnetic", "layer_net_moment_μB_per_formula_unit": 1.0, "layer_thickness_between_outermost_nuclei_Å": 6.62, "layer_strain_when_freed_percent": {"least": -3.0, "greatest": 1.8}, "layer_spacing_in_the_crystal_Å": 8.15, "shortest_contact_between_layers_Å": 2.89}, "ground_state": {"method": "r²SCAN+rVV10", "program": "dft", "energy_above_hull_meV_per_atom": 0, "magnetic_order": "ferromagnetic", "kind_of_order_is_decided_in_this_method": false}, "notes_on_the_results": {"notes": ["Where the edges lie is less sure than the gap, since other valleys may come close.", "In HSE06, by the DFT code, at the same positions and without spin–orbit coupling, the layer's gap is 3.63 eV. The crystal's gap in HSE06 is 3.45 eV.", "In the DFT code's r²SCAN+rVV10, the layer's gap is 1.07 eV with spin–orbit coupling and 1.09 eV without. The run with the coupling was started with the spins along the layer's normal.", "The remaining notes are on the crystal's structure and ground state.", "The magnetic order is undecided, since the lowest states are too close to rank with confidence.", "The gap depends on the order: in r²SCAN+rVV10 and on the same k-points, another state, with opposed spins and no net moment, has a gap that is 0.11 eV wider."]}, "run_times": {"this_property": ["r²SCAN+rVV10 single point, 9 runs (18 atoms, spin-polarised): from 9 s to 18 s (both of those: 80 k-points) on 16 vCPUs, summing to 2.0 min.", "r²SCAN+rVV10 relaxation in a fixed cell, 5 runs (18 atoms, 20 k-points, spin-polarised, cell with vacuum): from 18 s (5 steps) to 31 s (7 steps) on 16 vCPUs (AMD EPYC), summing to 1.9 min.", "r²SCAN+rVV10 single point with band energies, 5 runs (18 atoms, spin-polarised, cell with vacuum): from 16 s (12 k-points, bands at 19 k-points) to 33 s (20 k-points, bands at 32 k-points) on 16 vCPUs (AMD EPYC), summing to 2.1 min.", "HSE06 single point with band energies (18 atoms, 18 k-points, bands at 3 k-points, spin-polarised, cell with vacuum): 63 s on 32 vCPUs (AMD EPYC).", "HSE06 single point with band energies (18 atoms, 36 k-points, bands at 3 k-points, spin-polarised): 48 s on 16 vCPUs (AMD EPYC).", "r²SCAN+rVV10+SOC single point with band energies (18 atoms, 12 k-points, bands at 19 k-points, cell with vacuum): 39 s on 16 vCPUs (AMD EPYC).", "Together these used 2.6 vCPU-hours."]}}